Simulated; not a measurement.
{"formula": "ScSi0.233Ga0.767", "space_group": "Cmcm", "property": "random alloy", "of": {"alloy": "ScSi1-xGax", "x": 0.767}, "method": {"name": "r²SCAN on a special quasirandom cell of 60 atoms, at 0 K and without the entropy of mixing", "program": "The DFT code, and icet 4.0 for the arrangement", "known_error": "We have no test on such alloys, and in our tests on eight alloys of two metals, the mixing energy missed the measured or fitted one by 17 meV per atom on average, and by 48 in Cu–Au."}, "notes": ["The cell's spins were started in the ferromagnetic order that was found for ScGa. No other start was tried, so a lower state may exist, and a real alloy's spins may be disordered. The mixing energy is taken from each end member's own lowest state, which for ScSi has no moments.", "The distances are means over each shared site's 9 nearest atoms.", "The formation energy is relative to hcp Sc (ferromagnetic in r²SCAN, unlike the real metal; the moments lower that metal by about 40 meV per Sc atom), α-Ga and diamond Si."], "structure": {"cell": {"a": 4.037, "b": 10.097, "c": 3.825}, "sites": [["Sc", "4c", 0, 0.1382, 0.25], [{"Si": 0.233, "Ga": 0.767}, "4c", 0, 0.4198, 0.25]], "relaxed_in": "r²SCAN", "starting_structure": "one between the relaxed ScSi and ScGa, both begun in the structure of ScSi, which is a calculated one from the Materials Project"}, "values": {"mixing_energy_meV_per_atom": -2.5, "interaction_parameter_eV_per_shared_site": -0.028, "formation_energy_eV_per_atom": -0.729, "net_spin_moment_μB_per_atom": 0.03, "density_g_per_cm3": 4.47, "volume_Å3_per_atom": 19.49, "volume_above_vegards_law_percent": 0.1, "mean_nearest_neighbour_distances_Å": {"Sc–Si": 2.87, "Sc–Ga": 2.89, "Si–Si": 2.44, "Si–Ga": 2.49, "Ga–Ga": 2.52}}, "ground_state": {"method": "r²SCAN", "program": "dft", "energy_above_hull_meV_per_atom": 4}, "notes_on_the_results": {"notes": ["Among measured and predicted phases the hull is of ScGa (Cmcm) and Sc2GaSi (P2_1/m), and lies 6 meV per atom below the end members in this structure, from which the mixing energy is taken.", "The mixing energy takes the end members on the cell's own k-points, and would be −2.5 meV per atom with them on their usual meshes. In our tests on small cells of metals, the k-points left errors of up to 4 meV per atom in the mixing energy.", "The structure is the supercell's average, in ScSi's symmetry, and the atoms lie up to 0.05 Å from its sites. A learned potential took the relaxation's first steps, and DFT finished it."]}, "run_times": {"this_property": ["r²SCAN single point, 12 runs: from 4 s (4 atoms, 144 k-points, spin-polarised) to 20 s (8 atoms, 270 k-points, spin-polarised, light settings) on 4 vCPUs, summing to 99 s.", "r²SCAN relaxation, 2 runs (4 atoms): 7 s (480 k-points, 6 steps) and 33 s (2,880 k-points, 5 steps) on 4 vCPUs (Intel Xeon).", "r²SCAN single point with band energies (4 atoms, 560 k-points, bands at 491 k-points): 6 s on 4 vCPUs (AMD EPYC 9R45).", "The learned potential PET-MAD, first guess at the structure, which DFT may not use (4 atoms): 7 s on 4 vCPUs (AMD EPYC).", "r²SCAN single point, 8 runs: from 5 s (4 atoms, 400 k-points, light settings) to 22 s (8 atoms, 200 k-points, spin-polarised, light settings) on 4 vCPUs (Intel Xeon), summing to 1.8 min.", "r²SCAN single point, 5 runs: from 6 s (8 atoms, 200 k-points, spin-polarised, light settings) to 33 min (60 atoms, 100 k-points, spin-polarised) on 16 vCPUs (Intel Xeon), summing to 34 min.", "r²SCAN relaxation, 4 runs: from 10 s (4 atoms, 480 k-points, spin-polarised, 5 steps) to 30 min (60 atoms, 48 k-points, spin-polarised, 4 steps) on 16 vCPUs (Intel Xeon), summing to 32 min.", "r²SCAN single point with band energies (4 atoms, 2,646 k-points, bands at 428 k-points, spin-polarised): 18 s on 16 vCPUs (Intel Xeon).", "The learned potential PET-OMat, relaxations of the shaken end members, with the choice of their supercell (60 atoms): 13 s on 4 vCPUs (AMD EPYC).", "icet and the learned potential PET-OMat, search for a special quasirandom structure, and its relaxation to start DFT from (60 atoms): 16 s on 4 vCPUs (AMD EPYC).", "Together these used 18 vCPU-hours.", "Its runs, timed or not, include those on its pure end members."]}}